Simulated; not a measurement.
{"material": "amorphous SiO₂/largely crystalline HfO₂ with an oxide layer of 75% Ac and 25% Sr", "family": "dipole layers between amorphous silica and largely crystalline hafnia", "design": {"dopant": "Ac", "codopant": "Sr", "share": 25}, "added_cations_1e14_per_cm2": {"Ac": 5.44, "Sr": 1.81}, "method": "Learned potentials made this structure. NEP89 quenched the two films, and PET-MAD relaxed them, and then, with every mass set to 25 u, melted the middle of the stack at 5000 K, held it at 3200 K for 4.5 ps, cooled it to 1400 K in 9 ps and then to 100 K, and relaxed it. r²SCAN at 500 eV (PAW, Γ point, dipole correction) then relaxed it for up to 12 steps, towards 0.12 eV/Å. Atoms tagged 0 stayed where the potentials put them, and those tagged 2 moved as one body. The undoped stacks' and crystalline oxides' values were calculated beforehand in the DFT code, with the same PAW files. A threshold shift is the vacuum step of a blank, which is the same stack with a layer of HfO₂, less this stack's.", "check_against_measurements": "This method missed its check: for six elements, differences between mean shifts were 0.32 V off, where 0.25 was allowed and predicting no change gives 0.44. That supports a large change's direction, and not its size. The other quantities are unchecked. No measured shift was compared for Ac. Measured with Sr alone, in other stacks: the most negative of five caps of unknown dose (Kirsch et al., Applied Physics Letters, 2008), whose shifts were 0.25 to 0.6 V in size (Sivasubramani et al., VLSI Symposium 2007).", "limits": "There is no silicon channel, gate metal or fixed charge, and the layer was put at the interface by hand. The potentials have no explicit long-range electrostatics. PET-MAD's energies favour large dipoles more than r²SCAN's do, so it probably exaggerates differences between layers. The slab's free faces can set its gap. The melt's height is fixed by an assumed volume for each oxide, which the added thickness mostly repeats.", "note": "This is one small glass. Its step scatters from glass to glass by 0.6 to 1.2 V, depending on the layer, so only the mean of many is a prediction. A state's shares are as the DFT code divides it among the atoms, and another division would give other shares.", "zero_of_the_shifts": "The blank only adds HfO₂ to HfO₂, which should shift nothing, yet its vacuum step lies 0.26 ± 0.05 V from that of the stack with no layer, for an unknown cause. So the zero of these shifts is unsure by about that much, and those from the blank were mostly more negative than the measured ones.", "threshold_shift_of_all_cells_V": {"mean": -0.721, "standard_error": 0.079, "cells": 128, "mean_from_the_stack_with_no_layer": -0.456}, "r2SCAN": {"vacuum_step_hafnia_less_silica_eV": 0.231, "slab_gap_eV": 3.968, "highest_filled_state_shares": {"O": 0.95, "Si": 0.0, "Hf": 0.05, "Ac": 0.0, "Sr": 0.0}, "lowest_empty_state_shares": {"O": 0.66, "Si": 0.26, "Hf": 0.02, "Ac": 0.03, "Sr": 0.01}, "threshold_shift_V": -2.021, "largest_force_left_eV_per_angstrom": 0.05, "dopants": {"Ac": {"effective_coordination_number": 5.7, "oxygen_bond_angstrom": 2.524, "share_of_its_oxygens_on_Si": 0.48, "share_of_its_oxygens_on_Hf": 0.52}, "Sr": {"effective_coordination_number": 4.64, "oxygen_bond_angstrom": 2.525, "share_of_its_oxygens_on_Si": 0.3, "share_of_its_oxygens_on_Hf": 0.8}}, "Si_O_Si_bridges": 42, "oxygens_on_one_Si": 11, "O_O_bonds": 0}, "structure_from_the_learned_potentials": {"cell_angstrom": [10.5, 10.5, 30.0], "elements": "O O Si O Si O Si O O O O Si O Si O O Si O O O O O O Si O O O O Si O O O Si Si Si O O Si O O Si O Si O O Si Si O O Si O Si Si O Si Si O O O O O O O O O O O Si O O Si Si Hf O O Hf O Hf Hf O O O O O O Hf O Hf O O O O O Hf Hf O Hf Hf O O Hf Hf O O Hf Hf Hf O O Hf O Hf O O O O O O Hf Hf O O O Hf O Hf O O O O O O O O O O O O Hf O O O Hf Hf Ac O O O O O O Sr Ac O O O Ac O Ac O Ac Sr Ac", "tags": "1110001100010010101011111100111101111010010011000101000010111001101101012222221122122222112122221221112112112121112222121212112111211111211211211111111111111111111", "positions_angstrom": [[7.447, 4.26, 13.429], [5.123, 4.79, 9.816], [1.339, 5.925, 10.702], [10.055, 2.446, 9.096], [4.059, 4.326, 6.146], [10.076, 6.903, 7.938], [5.319, 5.41, 11.469], [9.987, 0.288, 12.945], [9.13, 8.247, 6.06], [6.52, 6.773, 7.901], [8.006, 0.011, 5.992], [5.072, 8.251, 11.392], [5.602, 4.932, 6.081], [1.937, 6.441, 5.839], [1.023, 7.322, 9.919], [5.473, 0.71, 6.729], [7.685, 3.156, 12.322], [7.048, 4.171, 8.133], [5.874, 10.42, 14.37], [9.766, 10.467, 7.845], [9.407, 0.418, 10.357], [5.379, 8.175, 9.804], [3.854, 9.164, 11.94], [3.813, 1.795, 9.372], [5.29, 2.348, 8.971], [1.471, 10.11, 11.285], [3.003, 5.303, 5.3], [2.064, 6.485, 7.464], [0.102, 0.522, 11.522], [6.849, 5.926, 11.384], [2.8, 5.676, 9.996], [4.789, 4.266, 12.401], [3.913, 1.186, 6.573], [7.696, 7.34, 11.54], [6.289, 3.528, 9.403], [4.926, 7.848, 14.464], [1.517, 5.927, 12.269], [9.46, 9.825, 6.355], [6.928, 3.221, 10.808], [7.665, 1.368, 8.186], [1.809, 9.397, 6.096], [8.01, 7.741, 9.973], [6.841, 5.403, 7.078], [6.835, 9.361, 8.105], [6.54, 8.436, 12.07], [10.318, 3.156, 10.547], [6.793, 7.977, 8.96], [0.389, 10.054, 5.571], [3.007, 0.001, 5.863], [6.693, 1.36, 14.515], [3.948, 2.685, 5.854], [3.531, 4.544, 9.214], [1.074, 7.456, 8.299], [0.328, 6.162, 5.534], [9.141, 1.09, 8.861], [9.542, 6.713, 6.412], [2.976, 0.997, 13.018], [3.537, 4.511, 7.627], [3.034, 3.145, 9.866], [7.249, 1.725, 12.985], [0.452, 4.615, 10.273], [3.166, 1.264, 8.018], [1.465, 8.93, 7.659], [0.808, 2.073, 11.306], [4.467, 6.767, 11.775], [2.218, 7.992, 5.334], [9.185, 3.276, 11.679], [5.6, 9.065, 15.276], [8.254, 5.712, 6.298], [3.818, 0.724, 10.521], [6.946, 0.243, 7.235], [2.98, 0.061, 11.753], [9.796, 8.855, 24.262], [2.792, 2.358, 22.693], [8.041, 4.762, 24.689], [8.044, 0.948, 23.174], [9.79, 2.36, 22.69], [4.543, 0.948, 23.177], [4.841, 4.839, 18.385], [8.025, 1.641, 20.906], [2.792, 7.606, 22.677], [1.044, 10.0, 24.694], [10.28, 6.995, 18.792], [8.047, 10.004, 24.695], [9.794, 5.078, 22.874], [6.294, 8.857, 24.266], [6.292, 10.332, 22.885], [1.045, 6.193, 23.157], [6.372, 4.303, 17.234], [7.141, 8.045, 18.856], [4.54, 10.003, 24.7], [10.281, 9.99, 17.159], [9.799, 7.606, 22.674], [2.794, 3.611, 24.275], [6.293, 3.614, 24.27], [8.041, 2.318, 24.646], [2.793, 2.141, 20.471], [9.792, 3.612, 24.272], [9.795, 10.332, 22.878], [4.5, 3.296, 19.804], [0.831, 10.368, 19.096], [2.152, 4.735, 16.179], [4.545, 2.316, 24.65], [9.442, 4.31, 19.672], [6.228, 7.293, 20.455], [1.044, 0.947, 23.172], [9.852, 2.511, 20.468], [1.014, 6.368, 21.027], [1.044, 7.557, 24.633], [9.936, 7.89, 20.607], [1.044, 4.756, 24.69], [0.794, 5.176, 19.267], [1.937, 8.892, 18.03], [2.485, 1.112, 18.805], [6.294, 5.079, 22.869], [8.046, 7.564, 24.628], [6.289, 2.359, 22.69], [2.796, 5.076, 22.876], [2.799, 7.472, 20.544], [8.044, 6.197, 23.155], [2.153, 6.898, 16.283], [4.545, 4.76, 24.691], [8.157, 6.823, 21.024], [2.793, 8.854, 24.265], [1.396, 3.568, 20.28], [0.467, 8.098, 16.701], [1.039, 2.313, 24.647], [4.458, 6.429, 21.141], [9.457, 9.594, 19.79], [3.548, 3.778, 17.129], [6.296, 7.609, 22.676], [0.511, 4.598, 17.36], [1.324, 8.912, 20.555], [2.737, 6.103, 18.941], [4.8, 6.39, 17.072], [6.193, 1.194, 18.697], [4.547, 7.563, 24.628], [9.26, 7.255, 16.225], [6.056, 2.057, 20.42], [2.794, 10.331, 22.881], [3.252, 5.173, 14.494], [4.518, 1.021, 21.076], [4.544, 6.195, 23.155], [3.676, 7.944, 17.569], [8.923, 9.054, 14.21], [5.596, 2.434, 15.041], [8.912, 7.39, 12.511], [4.509, 9.455, 16.487], [4.358, 8.298, 19.44], [0.725, 8.642, 14.798], [7.028, 8.741, 15.936], [10.161, 2.076, 16.316], [5.712, 4.88, 14.933], [10.03, 1.558, 18.745], [6.315, 5.554, 19.555], [1.388, 3.266, 15.059], [8.154, 5.95, 17.952], [0.979, 1.116, 20.988], [2.507, 3.338, 12.981], [7.969, 1.101, 15.512], [2.602, 7.487, 13.805], [4.345, 1.45, 17.085], [7.862, 10.106, 17.965]]}, "structure_after_r2SCAN": {"cell_angstrom": [10.5, 10.5, 30.0], "elements": "O O Si O Si O Si O O O O Si O Si O O Si O O O O O O Si O O O O Si O O O Si Si Si O O Si O O Si O Si O O Si Si O O Si O Si Si O Si Si O O O O O O O O O O O Si O O Si Si Hf O O Hf O Hf Hf O O O O O O Hf O Hf O O O O O Hf Hf O Hf Hf O O Hf Hf O O Hf Hf Hf O O Hf O Hf O O O O O O Hf Hf O O O Hf O Hf O O O O O O O O O O O O Hf O O O Hf Hf Ac O O O O O O Sr Ac O O O Ac O Ac O Ac Sr Ac", "tags": "1110001100010010101011111100111101111010010011000101000010111001101101012222221122122222112122221221112112112121112222121212112111211111211211211111111111111111111", "positions_angstrom": [[7.48, 4.278, 13.397], [5.146, 4.763, 9.811], [1.369, 5.91, 10.698], [10.055, 2.446, 9.096], [4.059, 4.326, 6.146], [10.076, 6.903, 7.938], [5.384, 5.372, 11.482], [10.096, 0.225, 12.907], [9.13, 8.247, 6.06], [6.52, 6.773, 7.901], [8.006, 0.011, 5.992], [5.108, 8.208, 11.396], [5.602, 4.932, 6.081], [1.937, 6.441, 5.839], [1.042, 7.311, 9.912], [5.473, 0.71, 6.729], [7.729, 3.153, 12.316], [7.048, 4.171, 8.133], [6.028, 10.349, 14.302], [9.766, 10.467, 7.845], [9.427, 0.405, 10.337], [5.387, 8.17, 9.798], [3.871, 9.113, 11.911], [3.842, 1.782, 9.372], [5.304, 2.348, 8.941], [1.526, 10.117, 11.142], [3.003, 5.303, 5.3], [2.064, 6.485, 7.464], [0.158, 0.502, 11.475], [6.901, 5.895, 11.303], [2.827, 5.68, 9.971], [4.848, 4.213, 12.385], [3.913, 1.186, 6.573], [7.745, 7.311, 11.51], [6.306, 3.514, 9.405], [5.028, 7.818, 14.46], [1.572, 5.878, 12.26], [9.46, 9.825, 6.355], [6.974, 3.181, 10.785], [7.665, 1.368, 8.186], [1.809, 9.397, 6.096], [8.033, 7.75, 9.941], [6.841, 5.403, 7.078], [6.835, 9.361, 8.105], [6.582, 8.385, 12.051], [10.347, 3.159, 10.54], [6.793, 7.977, 8.96], [0.389, 10.054, 5.571], [3.007, 0.001, 5.863], [6.82, 1.294, 14.5], [3.948, 2.685, 5.854], [3.556, 4.529, 9.222], [1.074, 7.456, 8.299], [0.328, 6.162, 5.534], [9.141, 1.09, 8.861], [9.542, 6.713, 6.412], [2.992, 0.946, 12.959], [3.537, 4.511, 7.627], [3.063, 3.127, 9.874], [7.338, 1.715, 12.97], [0.485, 4.61, 10.226], [3.166, 1.264, 8.018], [1.465, 8.93, 7.659], [0.831, 2.066, 11.276], [4.522, 6.719, 11.769], [2.218, 7.992, 5.334], [9.226, 3.301, 11.674], [5.716, 9.035, 15.264], [8.254, 5.712, 6.298], [3.907, 0.673, 10.479], [6.946, 0.243, 7.235], [3.021, 0.019, 11.692], [10.002, 8.961, 24.33], [2.998, 2.463, 22.762], [8.247, 4.867, 24.757], [8.251, 1.053, 23.242], [9.997, 2.466, 22.759], [4.749, 1.053, 23.245], [5.016, 4.859, 18.444], [8.235, 1.722, 20.985], [2.999, 7.711, 22.745], [1.25, 10.105, 24.762], [10.485, 7.036, 18.853], [8.253, 10.11, 24.763], [10.001, 5.184, 22.942], [6.501, 8.962, 24.334], [6.499, 10.438, 22.953], [1.252, 6.299, 23.225], [6.524, 4.234, 17.327], [7.344, 8.037, 18.915], [4.747, 10.109, 24.768], [10.511, 10.045, 17.23], [10.005, 7.712, 22.742], [3.001, 3.717, 24.343], [6.5, 3.72, 24.338], [8.248, 2.424, 24.714], [2.998, 2.173, 20.539], [9.999, 3.718, 24.341], [10.002, 10.438, 22.947], [4.684, 3.304, 19.832], [1.025, 10.406, 19.161], [2.278, 4.716, 16.232], [4.752, 2.422, 24.718], [9.66, 4.371, 19.769], [6.432, 7.314, 20.507], [1.25, 1.052, 23.241], [10.067, 2.562, 20.528], [1.225, 6.434, 21.09], [1.25, 7.663, 24.701], [10.126, 7.936, 20.66], [1.251, 4.861, 24.759], [1.011, 5.226, 19.345], [2.136, 8.899, 18.117], [2.692, 1.138, 18.881], [6.5, 5.185, 22.937], [8.253, 7.669, 24.696], [6.496, 2.464, 22.758], [3.002, 5.182, 22.945], [3.004, 7.546, 20.591], [8.251, 6.302, 23.223], [2.319, 6.892, 16.355], [4.752, 4.866, 24.759], [8.359, 6.862, 21.095], [3.0, 8.96, 24.333], [1.627, 3.614, 20.329], [0.65, 8.126, 16.785], [1.246, 2.418, 24.715], [4.647, 6.516, 21.215], [9.653, 9.636, 19.843], [3.734, 3.81, 17.137], [6.502, 7.714, 22.744], [0.662, 4.662, 17.438], [1.511, 8.97, 20.626], [2.953, 6.129, 19.005], [5.012, 6.399, 17.117], [6.395, 1.175, 18.79], [4.754, 7.668, 24.696], [9.411, 7.354, 16.327], [6.268, 2.105, 20.467], [3.0, 10.436, 22.949], [3.322, 5.145, 14.522], [4.73, 1.085, 21.152], [4.751, 6.3, 23.224], [3.854, 7.936, 17.599], [9.032, 8.988, 14.25], [5.738, 2.343, 15.094], [8.976, 7.345, 12.46], [4.645, 9.46, 16.479], [4.556, 8.325, 19.458], [0.876, 8.646, 14.878], [7.135, 8.711, 15.938], [10.314, 1.984, 16.359], [5.766, 4.821, 15.023], [10.25, 1.624, 18.806], [6.479, 5.564, 19.632], [1.51, 3.226, 15.154], [8.366, 5.894, 18.022], [1.182, 1.178, 21.063], [2.544, 3.314, 13.016], [8.121, 1.016, 15.462], [2.694, 7.469, 13.844], [4.549, 1.457, 17.194], [8.045, 10.066, 17.963]]}, "run_times": ["melt and quench of 2 cells with the learned potential PET-MAD, 64 runs (163 atoms): 2,123 to 6,211 s each on 4 vCPUs (AMD EPYC, Intel Xeon).", "r²SCAN relaxation, 128 runs (163 atoms): 343 to 2,501 s each on 16 vCPUs (AMD EPYC, Intel Xeon).", "HSE06 single point, 4 runs (163 atoms): 776 to 2,224 s each on 16 vCPUs (AMD EPYC, Intel Xeon)."]}